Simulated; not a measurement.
{"material": "amorphous SiO₂/largely crystalline HfO₂ with an oxide layer of 75% Ca and 25% W", "family": "dipole layers between amorphous silica and largely crystalline hafnia", "design": {"dopant": "W", "codopant": "Ca", "share": 75}, "added_cations_1e14_per_cm2": {"Ca": 5.44, "W": 1.81}, "method": "Learned potentials made this structure. NEP89 quenched the two films, and PET-MAD relaxed them, and then, with every mass set to 25 u, melted the middle of the stack at 5000 K, held it at 3200 K for 4.5 ps, cooled it to 1400 K in 9 ps and then to 100 K, and relaxed it. r²SCAN at 500 eV (PAW, Γ point, dipole correction) then relaxed it for up to 12 steps, towards 0.12 eV/Å. Atoms tagged 0 stayed where the potentials put them, and those tagged 2 moved as one body. The undoped stacks' and crystalline oxides' values were calculated beforehand in the DFT code, with the same PAW files. A threshold shift is the vacuum step of a blank, which is the same stack with a layer of HfO₂, less this stack's.", "check_against_measurements": "This method missed its check: for six elements, differences between mean shifts were 0.32 V off, where 0.25 was allowed and predicting no change gives 0.44. That supports a large change's direction, and not its size. The other quantities are unchecked. No measured shift was compared for Ca. No measured shift was compared for W.", "limits": "There is no silicon channel, gate metal or fixed charge, and the layer was put at the interface by hand. The potentials have no explicit long-range electrostatics. PET-MAD's energies favour large dipoles more than r²SCAN's do, so it probably exaggerates differences between layers. The slab's free faces can set its gap. The melt's height is fixed by an assumed volume for each oxide, which the added thickness mostly repeats.", "note": "This is one small glass. Its step scatters from glass to glass by 0.6 to 1.2 V, depending on the layer, so only the mean of many is a prediction. A state's shares are as the DFT code divides it among the atoms, and another division would give other shares.", "zero_of_the_shifts": "The blank only adds HfO₂ to HfO₂, which should shift nothing, yet its vacuum step lies 0.26 ± 0.05 V from that of the stack with no layer, for an unknown cause. So the zero of these shifts is unsure by about that much, and those from the blank were mostly more negative than the measured ones.", "threshold_shift_of_all_cells_V": {"mean": -0.67, "standard_error": 0.084, "cells": 128, "mean_from_the_stack_with_no_layer": -0.406}, "r2SCAN": {"vacuum_step_hafnia_less_silica_eV": -1.243, "slab_gap_eV": 3.934, "highest_filled_state_shares": {"O": 0.95, "Si": 0.0, "Hf": 0.04, "W": 0.0, "Ca": 0.0}, "lowest_empty_state_shares": {"O": 0.4, "Si": 0.01, "Hf": 0.02, "W": 0.54, "Ca": 0.03}, "threshold_shift_V": -0.277, "largest_force_left_eV_per_angstrom": 0.075, "dopants": {"Ca": {"effective_coordination_number": 5.24, "oxygen_bond_angstrom": 2.351, "share_of_its_oxygens_on_Si": 0.36, "share_of_its_oxygens_on_Hf": 0.48}, "W": {"effective_coordination_number": 4.57, "oxygen_bond_angstrom": 1.848, "share_of_its_oxygens_on_Si": 0.18, "share_of_its_oxygens_on_Hf": 0.36}}, "Si_O_Si_bridges": 44, "oxygens_on_one_Si": 8, "O_O_bonds": 0}, "structure_from_the_learned_potentials": {"cell_angstrom": [10.5, 10.5, 29.0], "elements": "O Si O Si O O O Si O O Si Si O O Si Si O Si O Si O O O O O O Si O O Si Si O Si O O O O O O O O O Si O Si Si Si Si O O O O O O O O Si Si O O O O Si Si O O Si O O O O Si O O Hf O Hf O O O O O O O Hf Hf O Hf O O O O O O O O O O O Hf O Hf O O O Hf Hf O Hf O Hf O O O O Hf O O O O O Hf Hf Hf O Hf O Hf O O O O O Hf Hf O Hf Hf Hf O Hf O Hf O W Ca Ca O O O Ca Ca O O O O O O O Ca Ca W O O", "tags": "10011010111001110001011000111001110010000001100101111000100010110011111012112111111111122212211122222221211122212221212122211111222121122221112211111111111111111111", "positions_angstrom": [[5.44, 1.286, 12.295], [8.084, 5.656, 6.609], [2.458, 1.23, 7.805], [1.642, 0.95, 11.97], [4.082, 6.122, 9.931], [4.621, 7.228, 5.514], [2.482, 3.139, 9.828], [8.967, 0.831, 7.193], [5.016, 9.317, 13.058], [5.795, 8.298, 10.627], [2.775, 3.542, 11.345], [7.81, 8.662, 6.81], [7.625, 8.585, 8.443], [8.424, 6.818, 10.666], [3.079, 6.422, 11.17], [6.653, 9.254, 9.614], [8.011, 5.58, 8.237], [2.859, 3.557, 5.776], [8.404, 7.239, 6.282], [8.536, 4.581, 14.744], [5.014, 1.647, 7.251], [8.666, 10.003, 13.1], [9.103, 4.331, 10.48], [6.356, 9.006, 6.178], [0.539, 3.223, 7.973], [4.599, 8.04, 7.977], [5.672, 2.522, 11.282], [7.043, 5.121, 14.685], [4.099, 7.026, 12.284], [5.016, 5.669, 5.928], [3.93, 6.607, 8.403], [7.374, 10.279, 10.677], [1.218, 7.399, 9.203], [2.386, 5.061, 11.682], [9.648, 1.973, 6.244], [4.716, 5.544, 7.506], [1.19, 0.818, 10.407], [10.43, 6.488, 8.961], [6.643, 5.344, 5.844], [5.637, 10.237, 8.767], [2.336, 6.854, 8.161], [2.965, 3.714, 7.387], [6.07, 1.26, 8.398], [6.874, 3.508, 11.796], [5.451, 8.024, 12.195], [10.417, 3.417, 6.455], [4.815, 8.59, 6.448], [8.656, 0.166, 11.616], [9.85, 0.458, 8.488], [9.786, 9.773, 10.85], [3.896, 0.62, 14.524], [1.966, 2.522, 12.281], [1.853, 7.346, 10.721], [3.967, 4.629, 5.181], [7.546, 1.38, 7.751], [0.984, 8.976, 9.053], [4.349, 0.302, 13.038], [3.644, 0.997, 6.663], [3.87, 9.921, 6.233], [9.304, 4.615, 6.224], [4.399, 3.511, 11.557], [1.226, 3.705, 5.472], [8.978, 5.818, 9.584], [8.539, 3.426, 11.735], [8.76, 9.914, 6.405], [3.258, 1.998, 5.416], [0.227, 10.26, 9.633], [6.557, 7.249, 13.048], [5.887, 2.185, 9.729], [8.972, 3.953, 13.234], [8.84, 1.809, 11.566], [2.073, 2.758, 8.34], [8.573, 2.174, 20.018], [3.33, 9.118, 21.997], [8.515, 3.702, 18.141], [10.292, 10.252, 18.452], [1.577, 8.003, 22.283], [1.516, 7.802, 20.142], [1.664, 0.011, 20.113], [3.292, 4.476, 14.177], [0.202, 7.569, 17.82], [6.838, 7.534, 18.02], [5.019, 2.555, 20.097], [10.443, 2.624, 18.194], [3.27, 1.192, 19.614], [3.39, 6.544, 19.639], [5.17, 7.744, 20.13], [10.328, 0.09, 23.386], [8.576, 4.188, 23.812], [5.075, 4.187, 23.819], [6.85, 4.962, 18.002], [8.579, 1.382, 23.761], [1.58, 9.442, 23.81], [3.365, 8.067, 18.272], [4.607, 6.5, 15.335], [1.599, 5.312, 19.866], [10.327, 9.118, 21.996], [8.576, 9.44, 23.812], [5.077, 6.63, 23.762], [3.329, 5.338, 23.388], [10.324, 1.34, 21.801], [3.33, 0.087, 23.388], [1.574, 6.632, 23.755], [7.137, 10.141, 18.673], [1.573, 1.383, 23.758], [10.464, 1.275, 19.689], [10.282, 6.422, 19.68], [5.36, 9.048, 16.42], [6.828, 0.088, 23.388], [3.33, 3.868, 21.997], [8.576, 2.752, 22.286], [10.29, 5.118, 17.993], [6.824, 3.869, 21.998], [3.329, 1.341, 21.806], [5.078, 9.439, 23.815], [1.582, 3.906, 18.459], [6.822, 6.592, 21.806], [2.802, 0.119, 17.814], [6.825, 9.119, 21.996], [1.587, 2.568, 20.143], [10.327, 6.59, 21.801], [8.576, 8.003, 22.285], [6.826, 5.337, 23.39], [0.399, 6.087, 16.319], [5.079, 5.268, 19.829], [1.562, 9.188, 18.576], [1.613, 4.346, 16.331], [5.391, 8.982, 18.359], [1.58, 4.19, 23.811], [3.329, 6.591, 21.804], [5.081, 1.382, 23.764], [8.805, 3.73, 16.098], [8.579, 6.629, 23.756], [5.114, 3.868, 18.36], [6.916, 6.317, 19.63], [10.328, 3.866, 21.996], [5.077, 8.001, 22.287], [1.579, 2.752, 22.284], [10.328, 5.338, 23.385], [6.752, 2.5, 18.133], [6.662, 1.228, 19.681], [4.898, 0.044, 19.656], [5.076, 2.751, 22.288], [6.826, 1.343, 21.804], [3.421, 5.194, 15.765], [8.713, 8.902, 17.835], [3.442, 8.766, 15.471], [3.244, 2.673, 18.169], [2.142, 6.784, 15.753], [0.571, 0.501, 13.085], [2.782, 1.632, 16.089], [5.425, 5.119, 13.261], [3.049, 0.153, 12.06], [1.196, 9.999, 15.487], [8.627, 5.076, 19.789], [8.663, 7.668, 20.076], [3.352, 5.284, 17.97], [9.092, 9.052, 15.495], [9.5, 5.956, 14.885], [6.647, 7.287, 15.648], [8.802, 7.382, 12.657], [10.355, 9.649, 14.334], [0.352, 8.174, 13.567], [4.587, 3.868, 16.322]]}, "structure_after_r2SCAN": {"cell_angstrom": [10.5, 10.5, 29.0], "elements": "O Si O Si O O O Si O O Si Si O O Si Si O Si O Si O O O O O O Si O O Si Si O Si O O O O O O O O O Si O Si Si Si Si O O O O O O O O Si Si O O O O Si Si O O Si O O O O Si O O Hf O Hf O O O O O O O Hf Hf O Hf O O O O O O O O O O O Hf O Hf O O O Hf Hf O Hf O Hf O O O O Hf O O O O O Hf Hf Hf O Hf O Hf O O O O O Hf Hf O Hf Hf Hf O Hf O Hf O W Ca Ca O O O Ca Ca O O O O O O O Ca Ca W O O", "tags": "10011010111001110001011000111001110010000001100101111000100010110011111012112111111111122212211122222221211122212221212122211111222121122221112211111111111111111111", "positions_angstrom": [[5.529, 1.374, 12.275], [8.084, 5.656, 6.609], [2.458, 1.23, 7.805], [1.751, 0.999, 11.852], [4.091, 6.107, 9.919], [4.621, 7.228, 5.514], [2.511, 3.158, 9.814], [8.967, 0.831, 7.193], [5.039, 9.383, 12.952], [5.73, 8.274, 10.511], [2.87, 3.597, 11.314], [7.81, 8.662, 6.81], [7.625, 8.585, 8.443], [8.43, 6.654, 10.7], [3.117, 6.443, 11.173], [6.64, 9.24, 9.586], [8.011, 5.58, 8.237], [2.859, 3.557, 5.776], [8.404, 7.239, 6.282], [9.049, 4.568, 14.383], [5.014, 1.647, 7.251], [8.763, 10.153, 13.086], [9.211, 4.23, 10.262], [6.356, 9.006, 6.178], [0.539, 3.223, 7.973], [4.599, 8.04, 7.977], [5.753, 2.584, 11.235], [7.72, 5.444, 14.208], [4.174, 7.057, 12.247], [5.016, 5.669, 5.928], [3.93, 6.607, 8.403], [7.359, 10.193, 10.705], [1.224, 7.4, 9.207], [2.401, 5.088, 11.664], [9.648, 1.973, 6.244], [4.716, 5.544, 7.506], [1.176, 0.87, 10.335], [10.43, 6.488, 8.961], [6.643, 5.344, 5.844], [5.637, 10.237, 8.767], [2.336, 6.854, 8.161], [2.965, 3.714, 7.387], [6.07, 1.26, 8.398], [7.02, 3.518, 11.699], [5.485, 8.088, 12.099], [10.417, 3.417, 6.455], [4.815, 8.59, 6.448], [8.678, 0.134, 11.541], [9.85, 0.458, 8.488], [9.807, 9.723, 10.816], [3.805, 0.651, 14.332], [2.095, 2.547, 12.252], [1.887, 7.362, 10.709], [3.967, 4.629, 5.181], [7.546, 1.38, 7.751], [0.984, 8.976, 9.053], [4.386, 0.372, 12.888], [3.644, 0.997, 6.663], [3.87, 9.921, 6.233], [9.304, 4.615, 6.224], [4.504, 3.599, 11.434], [1.226, 3.705, 5.472], [9.013, 5.764, 9.544], [8.676, 3.339, 11.516], [8.76, 9.914, 6.405], [3.258, 1.998, 5.416], [0.236, 10.261, 9.615], [6.701, 7.423, 12.866], [5.941, 2.201, 9.698], [9.294, 3.76, 12.955], [8.883, 1.737, 11.308], [2.073, 2.758, 8.34], [9.076, 2.229, 19.545], [3.825, 9.145, 21.558], [8.996, 3.699, 17.784], [10.688, 10.214, 18.141], [2.073, 8.031, 21.844], [2.01, 7.817, 19.727], [2.142, 0.032, 19.702], [3.76, 4.546, 13.854], [0.657, 7.54, 17.449], [7.26, 7.534, 17.606], [5.493, 2.573, 19.662], [11.037, 2.531, 17.67], [3.726, 1.22, 19.148], [3.862, 6.58, 19.218], [5.639, 7.764, 19.716], [10.823, 0.118, 22.946], [9.072, 4.215, 23.372], [5.571, 4.215, 23.38], [7.378, 4.949, 17.638], [9.075, 1.409, 23.321], [2.075, 9.469, 23.37], [3.829, 8.111, 17.851], [5.046, 6.6, 15.017], [2.086, 5.336, 19.475], [10.822, 9.145, 21.557], [9.072, 9.467, 23.372], [5.572, 6.658, 23.323], [3.824, 5.365, 22.948], [10.82, 1.368, 21.362], [3.825, 0.114, 22.949], [2.07, 6.659, 23.315], [7.628, 10.134, 18.314], [2.069, 1.411, 23.319], [10.952, 1.285, 19.257], [10.762, 6.407, 19.27], [5.788, 9.211, 16.07], [7.323, 0.116, 22.949], [3.825, 3.895, 21.558], [9.071, 2.78, 21.846], [10.771, 5.062, 17.616], [7.319, 3.896, 21.559], [3.825, 1.368, 21.366], [5.573, 9.466, 23.376], [2.094, 3.928, 18.067], [7.318, 6.619, 21.367], [3.132, 0.134, 17.368], [7.32, 9.147, 21.556], [2.08, 2.597, 19.711], [10.822, 6.617, 21.362], [9.072, 8.031, 21.846], [7.321, 5.364, 22.95], [0.896, 6.049, 15.932], [5.547, 5.294, 19.374], [1.972, 9.189, 18.187], [2.095, 4.338, 15.932], [5.867, 9.017, 17.982], [2.076, 4.217, 23.372], [3.824, 6.618, 21.365], [5.576, 1.409, 23.325], [9.194, 3.716, 15.735], [9.074, 6.656, 23.316], [5.618, 3.864, 17.93], [7.391, 6.326, 19.218], [10.824, 3.893, 21.557], [5.573, 8.028, 21.848], [2.074, 2.779, 21.845], [10.824, 5.365, 22.946], [7.226, 2.489, 17.699], [7.136, 1.243, 19.252], [5.354, 0.092, 19.197], [5.572, 2.778, 21.849], [7.321, 1.37, 21.365], [3.911, 5.26, 15.441], [9.161, 8.829, 17.496], [3.816, 8.884, 15.283], [3.724, 2.688, 17.694], [2.59, 6.825, 15.412], [0.736, 0.509, 12.99], [2.448, 1.587, 15.77], [5.856, 5.234, 13.037], [3.183, 0.24, 11.79], [1.13, 9.985, 15.389], [9.117, 5.084, 19.416], [9.138, 7.677, 19.642], [3.776, 5.303, 17.567], [9.205, 8.666, 15.138], [10.214, 5.757, 14.382], [7.049, 7.544, 15.262], [8.982, 7.11, 12.681], [10.428, 9.594, 14.105], [0.559, 8.239, 13.241], [5.22, 4.055, 15.921]]}, "run_times": ["melt and quench of 2 cells with the learned potential PET-MAD, 64 runs (164 atoms): 2,000 to 4,723 s each on 4 vCPUs (AMD EPYC, Intel Xeon).", "r²SCAN relaxation, 128 runs (164 atoms): 108 to 701 s each on 16 vCPUs (AMD EPYC, Intel Xeon).", "HSE06 single point, 4 runs (164 atoms): 412 to 460 s each on 16 vCPUs (AMD EPYC)."]}